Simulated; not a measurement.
{"formula": "Ba2Ag4Sn3Ge", "space_group": "P-4m2", "property": "relaxed structure and formation energy", "method": {"name": "r²SCAN", "program": "dft", "known_error": "On alloys and other crystals with few anions or none in our tests, it missed measured formation enthalpies by 0.05 eV per atom and volumes by 1.5% on average. Its competing phases and elements may have used any of our builds. Put on one zero, their energies agreed within 0.13 meV per atom in nine of ten, but about one magnetic run in fifty ended in another state."}, "notes": ["A learned potential took the relaxation's first steps, and DFT finished it. No distortion of lower symmetry was looked for, except any that an order of spins or orbitals brings, so the crystal may be unstable against one.", "The values with spin–orbit coupling rest on a further run, with no atom moved. All the others leave it out.", "The hull is built from a list of measured and predicted phases of these elements, in the same method. Most of those were relaxed by a learned potential and then loosely by DFT, which in a few left the potential's cell as it was.", "In our tests the cohesive energies of 22 transition metals missed by 0.4 eV per atom on average, and a compound carries its elements' errors in proportion.", "The states at the Fermi level are averaged over about 0.1 eV.", "A label such as Ag1 counts that element's sites, in the structure's order.", "The formation energy is relative to bcc Ba, fcc Ag, grey Sn and diamond Ge.", "Our list of phases has no other structure of this formula, so none was compared.", "r²SCAN puts grey tin, the reference for Sn, about 0.1 eV per atom too far below white tin, the metal (against the real difference in Mehl et al., arXiv:2010.07168). So a metal's formation energy can be about 0.1 eV too high for each Sn atom, as our fit to measured intermetallics also finds, with a wide scatter. That changes its energy above the hull only where elemental Sn is a competing phase."], "structure": {"cell": {"a": 4.792, "c": 11.357}, "sites": [["Ba", "2g", 0, 0.5, 0.2523], ["Ag", "1a", 0, 0, 0], ["Ag", "1b", 0.5, 0.5, 0], ["Ag", "2g", 0, 0.5, 0.6257], ["Sn", "1c", 0.5, 0.5, 0.5], ["Sn", "2g", 0, 0.5, 0.8719], ["Ge", "1d", 0, 0, 0.5]], "relaxed_in": "r²SCAN", "before_relaxation": {"source": "a calculated one from the Alexandria database", "space_group": "P-4m2", "cell": {"a": 4.863, "c": 11.301}, "sites": [["Ba", "2g", 0, 0.5, 0.2506], ["Ag", "1a", 0, 0, 0], ["Ag", "1b", 0.5, 0.5, 0], ["Ag", "2g", 0, 0.5, 0.6241], ["Sn", "1c", 0.5, 0.5, 0.5], ["Sn", "2g", 0, 0.5, 0.8722], ["Ge", "1d", 0, 0, 0.5]]}}, "values": {"formation_energy_eV_per_atom": -0.362, "energy_above_hull_meV_per_atom": 57, "cohesive_energy_eV_per_atom": 3.28, "band_gap_eV": 0.0, "states_at_fermi_level_per_eV_per_atom": 0.45, "unenhanced_sommerfeld_coefficient_mJ_per_K2_per_mol_of_atoms": 1.07, "density_g_per_cm3": 7.22, "volume_Å3_per_atom": 26.08, "magnetic_order": "none", "formation_energy_with_spin_orbit_eV_per_atom": -0.363, "band_gap_with_spin_orbit_eV": 0.0, "states_at_fermi_level_with_spin_orbit_per_eV_per_atom": 0.45, "dimensions_of_bonding": 3, "is_polar": false, "nearest_neighbours_Å": {"Ag–Ge": 2.79, "Ag–Sn": 2.79, "Ba–Ag": 3.66}, "neighbours": {"Ba": "8 Ag (4 at 3.66 and 4 at 3.74 Å), 6 Sn (4 at 3.67 and 2 at 3.70 Å) and 2 Ge at 3.70 Å [1 more Sn at 4.32 Å]", "Ag1 and Ag2": "4 Sn at 2.80 Å, 4 Ag at 3.39 Å and 4 Ba at 3.74 Å", "Ag3": "3 Sn (2 at 2.79 and 1 at 2.80 Å), 2 Ge at 2.79 Å and 4 Ba at 3.66 Å", "Sn1": "4 Ag at 2.79 Å, 4 Ge at 3.39 Å and 4 Ba at 3.70 Å", "Sn2": "5 Ag at 2.80 Å and 4 Ba at 3.67 Å [1 more Ba at 4.32 Å]", "Ge": "4 Ag at 2.79 Å, 4 Sn at 3.39 Å and 4 Ba at 3.70 Å [distorted cuboctahedron]"}, "lowest_mixture_of_other_formulas": [{"formula": "BaAg2Sn2", "space_group": "I4/mmm", "share_of_atoms": 0.75, "formation_energy_eV_per_atom": -0.432, "structure_is_from": "the Materials Project"}, {"formula": "BaGe2", "space_group": "Pnma", "share_of_atoms": 0.15, "formation_energy_eV_per_atom": -0.631, "structure_is_from": "the Materials Project"}, {"formula": "Ag", "share_of_atoms": 0.1}], "energy_above_that_mixture_meV_per_atom": 57}, "notes_on_the_results": {"notes": ["No lower state came from starting with parallel or opposed spins."]}, "run_times": {"relaxation_and_ground_state": ["The learned potential PET-MAD, first guess at the structure, which DFT may not use (10 atoms): 17 s on 4 vCPUs (AMD EPYC).", "r²SCAN single point, 8 runs (10 atoms): from 12 s (128 k-points, light settings) to 39 s (128 k-points, spin-polarised, light settings) on 4 vCPUs (AMD EPYC), summing to 3.3 min.", "r²SCAN single point, 3 runs (20 atoms, 64 k-points, spin-polarised, light settings): 21 to 28 s each on 16 vCPUs (AMD EPYC), summing to 72 s.", "r²SCAN relaxation (10 atoms, 144 k-points, 5 steps): 17 s on 16 vCPUs (AMD EPYC).", "r²SCAN single point with band energies (10 atoms, 192 k-points, bands at 104 k-points): 18 s on 16 vCPUs (AMD EPYC).", "r²SCAN single point with density of states (10 atoms, 72 k-points, 576-point k-mesh for the density of states): 34 s on 4 vCPUs (AMD EPYC).", "r²SCAN+SOC single point with density of states (10 atoms, 72 k-points, 576-point k-mesh for the density of states): 47 s on 16 vCPUs (AMD EPYC).", "Together these used 58 vCPU-minutes."]}}